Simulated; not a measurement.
{"formula": "CaSnSb2", "space_group": "I4/mcm", "property": "Bader charges", "method": {"name": "r²SCAN+rVV10, with Bader's analysis of the density", "program": "our DFT code", "known_error": "In our tests on over 100 crystals, our DFT code's and VASP's mean charges of an element differed by 0.01 e in the median, and by about 0.3 e at most, in perchlorates, where our DFT code's match a calculation with all the electrons."}, "notes": ["A Bader charge is not an oxidation state: in a salt it's usually smaller, and in an alloy it also counts how the atoms share the space.", "Our own script averages the atoms' charges, and gives any maximum of the density on a bond between two like atoms of a non-metal or metalloid to those atoms.", "Electrons between the atoms, as in an electride, count as an atom's unless the density has a maximum there.", "The values leave out spin–orbit coupling."], "structure": {"cell": {"a": 8.071, "c": 7.095}, "sites": [["Ca", "4a", 0, 0, 0.25], ["Sn", "4b", 0, 0.5, 0.25], ["Sb", "8h", 0.1983, 0.6983, 0]], "relaxed_in": "r²SCAN+rVV10", "starting_structure": "a calculated one from the Alexandria database"}, "values": {"mean_charges_e": {"Ca": 1.41, "Sn": 0.3, "Sb": -0.86}, "mean_basin_volumes_Å3": {"Ca": 15.5, "Sn": 25.2, "Sb": 37.4}}, "ground_state": {"method": "r²SCAN+rVV10", "program": "our DFT code", "energy_above_hull_meV_per_atom": 37, "magnetic_order": "none"}, "run_times": {"this_property": ["Our DFT code, r²SCAN+rVV10 single point with Bader charges (8 atoms, 360 k-points): 22 s on 4 vCPUs (AMD EPYC)."]}}